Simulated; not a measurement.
{"formula": "Sr(NH2)2", "space_group": "I4_1/amd", "property": "band gap", "method": {"name": "HSE06, without phonons or spin–orbit coupling, but for the values that name the coupling", "program": "dft", "known_error": "In our tests on 150 semiconductors to which it gave 1 to 4 eV, HSE06 missed the measured gap by 0.3 eV on average, and was up to about 1 eV too narrow in ionic ones."}, "notes": ["Coordinates of k are in the reciprocal axes of the conventional cell."], "values": {"band_gap_eV": 3.75, "gap_type": "indirect", "valence_top_at": "zone-boundary point k = (0, 0, 1)", "conduction_bottom_at": "Γ", "least_direct_gap_eV": 3.89, "least_direct_gap_at": "Γ", "band_gap_with_spin_orbit_eV": 3.75}, "structure": {"origin_choice": 2, "cell": {"a": 5.454, "c": 11.074}, "sites": [["Sr", "4a", 0, 0.75, 0.125], ["N", "8e", 0, 0.25, 0.1113], ["H", "16h", 0, 0.1028, 0.5815]], "relaxed_in": "r²SCAN", "starting_structure": "a measured one, of the deuterated compound, from the Crystallography Open Database"}, "ground_state": {"method": "r²SCAN", "program": "dft", "energy_above_hull_meV_per_atom": 0, "band_gap_eV": 2.79, "magnetic_order": "none"}, "notes_on_the_results": {"notes": ["Spin–orbit coupling doesn't change the gap in r²SCAN on this structure, and so is taken not to change HSE06's."]}, "run_times": {"this_property": ["HSE06 single point with band energies (14 atoms, 75 k-points, bands at 3 k-points): 11 s on 16 vCPUs (AMD EPYC).", "r²SCAN+SOC single point with band energies (14 atoms, 75 k-points, with a search for the band edges over many further k-points): 8 s on 16 vCPUs (AMD EPYC).", "Together these used 5.1 vCPU-minutes.", "Of these, the runs added for a study of the band edges with spin–orbit coupling (methods run: r²SCAN+SOC) used 2.1 vCPU-minutes.", "A calculation may also rest on runs that weren't added for it."]}}